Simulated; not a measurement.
{"formula": "Zn3BeTe4", "space_group": "I-42m", "property": "large polarons", "method": {"name": "r²SCAN+rVV10, by Fröhlich's model and Feynman's solution of it, from the band masses, the Born charges and the vibrations at Γ, with the response to a field in r²SCAN", "program": "dft", "known_error": "In our tests on six simple semiconductors and halides, the electrons' coupling lay within 20% of the value that follows from measurements in five (listed by Devreese, arXiv:cond-mat/0004497) and was half of it in CuCl (whose measured phonon we took from memory), and holes, edges of d or f bands and compounds of Pb, Bi or Po weren't tested."}, "notes": ["Spin–orbit coupling is left out. Where an edge is made of the levels of Te, other than s levels, it can change that carrier's mass severalfold, and the other values change with the mass.", "Masses are in electron masses, at the polar phonons' energy from each band edge, and α is the Fröhlich coupling. The model leaves out short-range forces, which can trap a carrier whatever its α.", "Here k is in the reciprocal vectors of the cell that is given.", "The remaining notes are on the crystal's structure and ground state.", "The gap in r²SCAN+rVV10 is typically 20 to 30% too narrow, by our tests.", "With spin–orbit coupling a gap in r²SCAN+rVV10 is usually too narrow, so it needn't be nearer the real one than the gap without."], "values": {"electron_frohlich_coupling": null, "electron_polaron_binding_meV": null, "electron_polaron_mass_m_e": null, "hole_frohlich_coupling": 0.457, "hole_polaron_binding_meV": 13, "hole_polaron_mass_m_e": 0.5, "mean_longitudinal_polar_phonon_meV": 28}, "structure": {"cell": {"a": 5.972, "c": 11.918}, "sites": [["Zn", "2a", 0, 0, 0], ["Zn", "4d", 0, 0.5, 0.25], ["Be", "2b", 0, 0, 0.5], ["Te", "8i", 0.2368, 0.2368, 0.3802]], "relaxed_in": "r²SCAN+rVV10", "starting_structure": "a calculated one from the Alexandria database"}, "ground_state": {"method": "r²SCAN+rVV10", "program": "dft", "energy_above_hull_meV_per_atom": 6, "magnetic_order": "none"}, "notes_on_the_results": {"notes": ["ε∞ is 7.60 and ε₀ is 9.87, and 1/ε∞ − 1/ε₀, as a mean over directions, is 0.0302. The longitudinal polar modes that screen most lie between 23 and 55 meV.", "Electrons, at the zone-boundary point k = (0.5, 0.5, 0): the conductivity mass is 0.22, and α uses ⟨√m⟩² = 0.23. Summed over the polar modes, α is 0.32, and with a mean phonon of 28 meV the length √(ħ/2mω) is 24.5 Å. The polaron is bound by 9.1 meV, and its mass is 0.24. None of these numbers for the electrons counts as a value, since in r²SCAN+rVV10 another valley at the zone-boundary point k = (0, 0, 1), or a flat stretch of the band, lies within 0.05 eV of their edge, and the model leaves that out.", "Holes, at Γ: the conductivity mass is 0.46, and α uses ⟨√m⟩² = 0.46, over 3 bands. Summed over the polar modes, α is 0.46, and with a mean phonon of 28 meV the length √(ħ/2mω) is 17.2 Å. The polaron is bound by 13.0 meV, and its mass is 0.50. With the band's anisotropy, the coupling adds to the polaron's mass, to first order, as α = 0.50 would in a round band. By direction and band, the masses run from about 0.10 to 2.7 or more, so one mass stands for them only roughly.", "Each band within 0.12 eV of an edge is calculated out to 0.4 Å⁻¹ from it, and interpolated smoothly between the calculated directions. The conductivity mass is from the carriers' mean squared speed in those bands, by Boltzmann's weights. Their kT is set to two fifths of the phonons' energy, so that a parabolic band's current would be carried at that energy.", "For the coupling and the range of masses, a band is taken as a parabola in each direction, which understates α and the polaron's mass where it flattens further out. Where it doesn't reach the phonons' energy, the parabola is fitted where it comes nearest to that, and is rough. In the coupling, a split-off band counts by its Boltzmann factor at 300 K, or is left out if it's over 0.04 eV away and flat in some direction. A polaron's mass is the conductivity mass times the factor that Feynman's whole solution gives for the ellipsoid that best fits its band."]}, "run_times": {"this_property": ["r²SCAN+rVV10 finite-difference Γ-point phonons with their ground state (8 atoms, 75 k-points): 34 s on 16 vCPUs (AMD EPYC).", "r²SCAN DFPT permittivity and Born charges with their ground state (8 atoms, 75 k-points, 7×7×7 k-mesh for the density and further k-points of its own for the field's response): 2.1 min on 4 vCPUs (AMD EPYC).", "r²SCAN+rVV10 single point with band energies, 5 runs (8 atoms, 75 k-points): from 10 s (bands at 3 k-points) to 21 s (bands at 49 k-points) on 4 vCPUs (AMD EPYC), summing to 73 s.", "Together these used 22 vCPU-minutes."]}}